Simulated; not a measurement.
{"formula": "BaMg4Zn", "space_group": "Pmma", "property": "electric field gradients and quadrupole couplings", "method": {"name": "r²SCAN", "program": "dft", "known_error": "In our tests on 74 crystals, 83 quadrupole couplings of various elements lay typically 10% from the measured ones, and within 25% four times in five, though small ones can be far off."}, "notes": ["The gradients are for atoms at rest. Vzz is the tensor's principal value of largest size. A coupling is the size of eQVzz/h, for the isotope's tabulated quadrupole moment Q (Stone, IAEA, INDC(NDS)-0833, 2021). A site's number counts its element's sites in the structure's order."], "caution": "Some of these results are doubtful; see the notes after them.", "values": {"sites": {"Ba": {"Vzz_1e21_V_per_m2": 5.35, "asymmetry": 0.08, "isotope": "137Ba", "quadrupole_coupling_size_MHz": 30.5, "highest_NQR_line_MHz": 15.3}, "Mg1": {"Vzz_1e21_V_per_m2": -1.25, "asymmetry": 0.49, "isotope": "25Mg", "quadrupole_coupling_size_MHz": 6.02, "highest_NQR_line_MHz": 1.73}, "Mg2": {"Vzz_1e21_V_per_m2": 0.31, "asymmetry": 0.72, "isotope": "25Mg", "quadrupole_coupling_size_MHz": 1.49, "highest_NQR_line_MHz": 0.413}, "Mg3": {"Vzz_1e21_V_per_m2": 0.63, "asymmetry": 0.35, "isotope": "25Mg", "quadrupole_coupling_size_MHz": 3.01, "highest_NQR_line_MHz": 0.882}, "Zn": {"Vzz_1e21_V_per_m2": -2.08, "asymmetry": 0.9, "Vzz_axis": "along b", "isotope": "67Zn", "quadrupole_coupling_size_MHz": 6.15, "highest_NQR_line_MHz": 1.65}}}, "structure": {"cell": {"a": 8.645, "b": 4.594, "c": 8.233}, "sites": [["Ba", "2e", 0.25, 0, 0.4002], ["Mg", "2a", 0, 0, 0], ["Mg", "2f", 0.25, 0.5, 0.045], ["Mg", "4j", 0.0677, 0.5, 0.724], ["Zn", "2e", 0.25, 0, 0.8077]], "relaxed_in": "r²SCAN", "starting_structure": "a calculated one from the Alexandria database"}, "ground_state": {"method": "r²SCAN", "program": "dft", "energy_above_hull_meV_per_atom": 19, "magnetic_order": "none"}, "notes_on_the_results": {"notes": ["At Ba, Mg1, Mg2 and Mg3, a coarser mesh of k-points may change the gradient by up to a quarter, or by 0.04 × 10²¹ V/m² where it is small.", "Where the asymmetry is near 1, Vzz's sign and axis say little."]}, "run_times": {"this_property": ["r²SCAN single point with electric field gradients, 2 runs (12 atoms): 8 s (270 k-points) and 19 s (600 k-points) on 16 vCPUs (AMD EPYC)."]}}